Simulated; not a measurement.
{"property": "hyperfine couplings of a paramagnetic defect, as ESR and ENDOR would see them", "host": "monoclinic ZrO₂", "formula": "ZrO2", "defect": "Mg on a site of Zr next to Ti on a site of Zr", "symbol": "Mg_Zr–Ti_Zr", "charge": -1, "spin_S": "1/2", "method": "Every coupling is calculated by DFT, and not measured, in the plane-wave PAW program VASP 6.6.1 (a patched build), with the tensors as in Szász, Hornos, Marsman and Gali (Phys. Rev. B 88, 075202). Each is under its method's name: the screened hybrid HSE06; DD-PBE0, an unscreened hybrid with a share of 1/ε∞ = 0.206 of exact exchange (with ε∞ from r²SCAN in our DFT code); the meta-GGA r²SCAN; or the GGA PBEsol. With less exact exchange a trapped carrier tends to spread further. The cell has 144 sites, on r²SCAN's lattice from our DFT code, with the Γ point alone, a cutoff of 405 eV and the PAW files Mg_pv, O, Ti_sv and Zr_sv_GW. The starting structure and the spin came from an earlier search over sites, shapes and spins, in r²SCAN and HSE06 in our DFT code. HSE06 relaxed it at that spin, aiming at forces under 0.05 eV/Å. Each method was then made self-consistent at that one structure and spin, from HSE06's orbitals. The contact term includes VASP's perturbative term for the core's polarisation at O and Ti, which VASP finds with a GGA's potential in every method. It leaves out the frozen core's polarisation at Mg and Zr. The calculation is scalar-relativistic, with no spin–orbit coupling, and so has no g shift and no orbital term. It has no vibrations either. Nuclear spins, moments and abundances are from EasySpin's table, after Stone (IAEA INDC(NDS)-0658 and 0650).", "lab_check": "For nuclei other than transition-metal guests' own, the method passed its check against 73 measured couplings of 45 centres: HSE06's median error in a coupling's size was 7%, with 65 within 30%. DD-PBE0's was 7%, r²SCAN's 10% and PBEsol's 19%. HSE06's median error in 16 measured quadrupole couplings' sizes was 8%, and 58 of 71 centres had the point group of their source's model. Signs weren't checked, and many of the measured values were read from abstracts or from others' tables. Another 8 measured centres have no finished calculation.", "known_error": "In tests in HSE06 on a few centres, the largest coupling of the atom with the most spin changed by up to 7% in a cell twice as large (5 centres, in SiC, AlN, Si₃N₄ and HfO₂), by up to 3% with a higher cutoff and finer grids (9 centres), and by under 1% when relaxed further (10). In the first two of those tests, weaker couplings changed by up to 11% and 6%. All of those were at the Γ point. For five more centres in smaller cells of InGaZnO₄, In₂O₃ and ZnO, three of them at a mean-value point, the higher cutoff and finer grids changed none by over 4%. In narrower gaps the spin reaches further, and the errors are larger: for Se⁺ in Si, in PBEsol, 512 sites on a mesh changed the nearest Si's coupling by about 20%, and a weaker one by over a factor of two. Each PAW file was tested on a few small radicals or free ions, against all-electron X2C in PySCF in the same functional, with the coupling's operator by our own code. Each isotope below has VASP's error in a for the worst test with s-like spin, and for the worst with pure p or d spin, whose a comes from polarisation alone, where there was such a test. Those errors are percentages of the all-electron HSE06 value, and a positive one lies on the side away from zero. With p or d spin, much of r²SCAN's and PBEsol's difference from HSE06 in a is this error in the core's treatment, so b and the atoms' spins compare the functionals more fairly. The field gradients weren't tested in that way. Quadrupole couplings of B, Zn, Ga, Ge and In may be somewhat off. Searching 61 defects again, with three times the random moves, found a lower state at 7 of their 183 stable charges (4%).", "definitions": "Couplings are for H = S·A·I, with the state's whole spin S, and include the sign of the isotope's magnetic moment. The isotropic part a is the contact term. The axial part b is half of the dipolar principal value of largest size, so an axial tensor has a + 2b along its axis and a − b across it. At g = 2, 28.0 MHz splits a line by 1 mT. Vzz is the electric field gradient's principal value of largest size, and η is |Vxx − Vyy|/|Vzz|. In the methods other than HSE06, b and Vzz are from the principal values whose axes lie nearest to HSE06's. An atom's spin is the net spin, in electrons, of all the space that is nearer to it than to any other atom, so a vacancy's is shared among its neighbours. The parts by angular momentum are those within its PAW sphere, which misses much of a diffuse orbital and can take in some of a neighbour's. Places are in Å from the defect's middle. They and the axes are in the Cartesian frame of the primitive cell below. A small v is a vacancy.", "notes": ["In the search this charge was never the lowest, at any Fermi level in the gap, so it would be seen only out of equilibrium, as after light or irradiation.", "A small a of Zr is rough, and wasn't used in finding the point group. The couplings were calculated with VASP's fine grid doubled. "], "structure_in_HSE06": {"in_words": "One Mg lies on a 7-fold site of Zr, with 7 O at 2.10 to 2.63 Å. One Ti lies on a 7-fold site of Zr, with 7 O at 1.78 to 2.51 Å. Those two atoms are 3.67 Å apart.", "atoms_as_element_x_y_z_spin": ["Mg 1.38 -1.18 -0.30 0.00", "Ti -1.38 1.18 0.30 0.00", "O -0.43 -0.11 -0.48 0.00", "O 0.14 2.32 0.56 0.00", "O -0.76 0.57 2.10 0.00", "O 0.56 -2.10 -2.00 0.04", "O -2.16 2.58 -1.07 0.00", "O -3.00 0.14 1.18 0.00", "O 2.10 0.10 1.24 0.00", "O 2.54 0.21 -1.43 0.00", "O 0.16 -2.74 0.60 0.87", "O 3.00 -2.51 -1.17 0.00", "O -2.64 2.81 1.52 0.00", "O -2.74 0.07 -1.49 0.00", "O 2.59 -2.56 1.58 0.00"]}, "spin_on_all_atoms_by_element": {"HSE06": {"Mg": 0.0, "O": 1.03, "Ti": 0.0, "Zr": -0.03}, "DD-PBE0": {"Mg": 0.0, "O": 1.03, "Ti": 0.0, "Zr": -0.03}, "r²SCAN": {"Mg": 0.0, "O": 1.04, "Ti": 0.0, "Zr": -0.04}, "PBEsol": {"Mg": 0.0, "O": 1.04, "Ti": 0.0, "Zr": -0.04}}, "isotopes": {"²⁵Mg": {"I": "5/2", "γ/2π_MHz/T": -2.608, "Q_barn": 0.199, "natural_abundance_percent": 10.0, "tests_on_radicals": {"with s-like spin": {"all_electron_a_in_HSE06_MHz": -177, "VASP's_error_percent": {"HSE06": 0, "r²SCAN": -6, "PBEsol": 0}}, "VASP's_error_in_b_in_HSE06_percent": 1}}, "⁴⁷Ti": {"I": "5/2", "γ/2π_MHz/T": -2.404, "Q_barn": 0.302, "natural_abundance_percent": 7.44, "tests_on_radicals": {"with pure d spin": {"all_electron_a_in_HSE06_MHz": 54.8, "VASP's_error_percent": {"HSE06": 21, "r²SCAN": -7}}, "with s-like spin": {"all_electron_a_in_HSE06_MHz": -40.1, "VASP's_error_percent": {"HSE06": -18, "r²SCAN": 28, "PBEsol": -20}}, "VASP's_error_in_b_in_HSE06_percent": 6}}, "¹⁷O": {"I": "5/2", "γ/2π_MHz/T": -5.774, "Q_barn": -0.0256, "natural_abundance_percent": 0.038, "tests_on_radicals": {"with s-like spin": {"all_electron_a_in_HSE06_MHz": -275, "VASP's_error_percent": {"HSE06": 3, "r²SCAN": 15, "PBEsol": 6}}, "with pure p spin": {"all_electron_a_in_HSE06_MHz": -58.8, "VASP's_error_percent": {"HSE06": 5, "r²SCAN": 69, "PBEsol": 19}}, "VASP's_error_in_b_in_HSE06_percent": 2}}, "⁹¹Zr": {"I": "5/2", "γ/2π_MHz/T": -3.975, "Q_barn": -0.176, "natural_abundance_percent": 11.22, "tests_on_radicals": {"with pure d spin": {"all_electron_a_in_HSE06_MHz": 241, "VASP's_error_percent": {"HSE06": 16, "r²SCAN": 58}}, "with s-like spin": {"all_electron_a_in_HSE06_MHz": -255, "VASP's_error_percent": {"HSE06": -12, "r²SCAN": -9, "PBEsol": -10}}, "VASP's_error_in_b_in_HSE06_percent": 0}}}, "about_the_shells": "No symmetry was imposed on the runs. The approximate point group has those of the crystal's operations that keep the nearby atoms within 0.07 Å (0.2 Å in a flexible network, if its bonds match), and the main spins and their couplings within 15%, in HSE06 or on a mesh if one was run. Spins and tensors are averaged over it, since the supercell and its k-point often have less symmetry than the defect. Where they split like nuclei by more than that, the group found is too low. A shell is the nuclei of one element that lie about as far from the defect's middle and whose principal values match within about 5% of the largest, by symmetry or by chance. Its values are their mean, and its place, neighbours and axis are those of one of them. Only the defect's own atoms, those with the most spin and the most strongly coupled are given, and none that lies nearly as close to the defect's image in the next cell. The values are for one frozen structure, whose spin can be gathered on fewer atoms than ESR finds. A real centre that hops or tunnels between like distortions shows their average, and one on another of the host's sites may differ.", "approximate_point_group": "C1", "shells": [{"nucleus": "²⁵Mg", "count": 1, "role": "the defect's own", "place_Å": "1.38 -1.18 -0.30", "from_the_nearest_atom_with_the_most_spin_Å": 2.17, "neighbours": "6 O at 2.10 to 2.27 Å", "spin_on_each_atom": {"HSE06": -0.003, "DD-PBE0": -0.003, "r²SCAN": -0.004, "PBEsol": -0.003}, "spin_in_its_sphere_in_HSE06": {"s": -0.001, "p": -0.001}, "isotropic_a_MHz": {"HSE06": 2.23, "DD-PBE0": 2.22, "r²SCAN": 2.23, "PBEsol": 2.18}, "axial_b_MHz": {"HSE06": -0.26, "DD-PBE0": -0.26, "r²SCAN": -0.21, "PBEsol": -0.18}, "principal_values_in_HSE06_MHz": [2.49, 2.48, 1.71], "axis_of_b_in_HSE06": "0.54 0.76 -0.37", "quadrupole_coupling_eQVzz/h_MHz": {"HSE06": -6.19, "DD-PBE0": -6.09, "r²SCAN": -5.92, "PBEsol": -5.34}, "η_in_HSE06": 0.64}, {"nucleus": "⁴⁷Ti", "count": 1, "role": "the defect's own", "place_Å": "-1.38 1.18 0.30", "from_the_nearest_atom_with_the_most_spin_Å": 4.22, "neighbours": "7 O at 1.78 to 2.51 Å", "spin_on_each_atom": {"HSE06": 0.0, "DD-PBE0": 0.0, "r²SCAN": -0.001, "PBEsol": -0.001}, "isotropic_a_MHz": {"HSE06": -0.02, "DD-PBE0": -0.02, "r²SCAN": 0.0, "PBEsol": 0.01}, "core's_part_of_a_in_HSE06_MHz": -0.03, "axial_b_MHz": {"HSE06": -0.05, "DD-PBE0": -0.05, "r²SCAN": -0.04, "PBEsol": -0.03}, "principal_values_in_HSE06_MHz": [-0.12, 0.05, 0.02], "quadrupole_coupling_eQVzz/h_MHz": {"HSE06": 21.1, "DD-PBE0": 21.1, "r²SCAN": 21.0, "PBEsol": 21.1}, "η_in_HSE06": 0.86}, {"nucleus": "¹⁷O", "count": 1, "role": "the one with the most spin in HSE06", "place_Å": "0.16 -2.74 0.60", "neighbours": "1 Mg at 2.17 Å and 2 Zr at 2.21 to 2.26 Å", "spin_on_each_atom": {"HSE06": 0.868, "DD-PBE0": 0.846, "r²SCAN": 0.785, "PBEsol": 0.624}, "spin_in_its_sphere_in_HSE06": {"s": 0.012, "p": 0.685}, "isotropic_a_MHz": {"HSE06": -44.1, "DD-PBE0": -40.6, "r²SCAN": -90.2, "PBEsol": -21.4}, "core's_part_of_a_in_HSE06_MHz": 108, "axial_b_MHz": {"HSE06": -127, "DD-PBE0": -124, "r²SCAN": -116, "PBEsol": -90.5}, "principal_values_in_HSE06_MHz": [-298, 83.0, 82.3], "axis_of_b_in_HSE06": "-0.51 0.53 0.68", "quadrupole_coupling_eQVzz/h_MHz": {"HSE06": -15.0, "DD-PBE0": -14.6, "r²SCAN": -13.5, "PBEsol": -9.96}, "η_in_HSE06": 0.08}, {"nucleus": "¹⁷O", "count": 1, "place_Å": "-0.22 -2.07 3.11", "from_the_nearest_atom_with_the_most_spin_Å": 2.62, "neighbours": "3 Zr at 2.06 to 2.22 Å", "spin_on_each_atom": {"HSE06": 0.065, "DD-PBE0": 0.072, "r²SCAN": 0.085, "PBEsol": 0.105}, "spin_in_its_sphere_in_HSE06": {"s": 0.002, "p": 0.059}, "isotropic_a_MHz": {"HSE06": -15.2, "DD-PBE0": -14.7, "r²SCAN": -19.2, "PBEsol": -10.7}, "core's_part_of_a_in_HSE06_MHz": 9.62, "axial_b_MHz": {"HSE06": -11.5, "DD-PBE0": -12.4, "r²SCAN": -14.4, "PBEsol": -16.3}, "principal_values_in_HSE06_MHz": [-38.1, -3.97, -3.52], "axis_of_b_in_HSE06": "-0.13 -0.05 0.99", "quadrupole_coupling_eQVzz/h_MHz": {"HSE06": -1.44, "DD-PBE0": -1.53, "r²SCAN": -1.66, "PBEsol": -1.84}, "η_in_HSE06": 0.9}, {"nucleus": "¹⁷O", "count": 1, "place_Å": "0.56 -2.10 -2.00", "from_the_nearest_atom_with_the_most_spin_Å": 2.71, "neighbours": "2 Zr at 2.01 to 2.04 Å and 1 Mg at 2.10 Å", "spin_on_each_atom": {"HSE06": 0.037, "DD-PBE0": 0.044, "r²SCAN": 0.062, "PBEsol": 0.091}, "spin_in_its_sphere_in_HSE06": {"s": 0.001, "p": 0.034}, "isotropic_a_MHz": {"HSE06": -6.85, "DD-PBE0": -6.88, "r²SCAN": -11.0, "PBEsol": -6.37}, "core's_part_of_a_in_HSE06_MHz": 5.51, "axial_b_MHz": {"HSE06": -6.75, "DD-PBE0": -7.7, "r²SCAN": -10.5, "PBEsol": -14.0}, "principal_values_in_HSE06_MHz": [-20.3, -0.18, -0.01], "axis_of_b_in_HSE06": "-0.15 -0.45 0.88", "quadrupole_coupling_eQVzz/h_MHz": {"HSE06": 1.07, "DD-PBE0": 1.12, "r²SCAN": 1.3, "PBEsol": 1.44}, "η_in_HSE06": 0.15}, {"nucleus": "⁹¹Zr", "count": 1, "place_Å": "-1.59 -4.04 0.25", "from_the_nearest_atom_with_the_most_spin_Å": 2.21, "neighbours": "7 O at 2.03 to 2.26 Å", "spin_on_each_atom": {"HSE06": -0.012, "DD-PBE0": -0.012, "r²SCAN": -0.013, "PBEsol": -0.012}, "spin_in_its_sphere_in_HSE06": {"s": -0.002, "p": -0.001, "d": -0.009}, "isotropic_a_MHz": {"HSE06": 11.6, "DD-PBE0": 10.5, "r²SCAN": 10.5, "PBEsol": 8.34}, "axial_b_MHz": {"HSE06": 0.63, "DD-PBE0": 0.58, "r²SCAN": 0.56, "PBEsol": 0.4}, "principal_values_in_HSE06_MHz": [12.8, 11.1, 10.7], "axis_of_b_in_HSE06": "0.75 0.66 0.04", "quadrupole_coupling_eQVzz/h_MHz": {"HSE06": 19.5, "DD-PBE0": 19.2, "r²SCAN": 17.8, "PBEsol": 15.4}, "η_in_HSE06": 0.59}, {"nucleus": "⁹¹Zr", "count": 1, "place_Å": "1.03 -3.59 2.50", "from_the_nearest_atom_with_the_most_spin_Å": 2.26, "neighbours": "7 O at 2.06 to 2.26 Å", "spin_on_each_atom": {"HSE06": -0.013, "DD-PBE0": -0.013, "r²SCAN": -0.013, "PBEsol": -0.011}, "spin_in_its_sphere_in_HSE06": {"s": -0.002, "p": -0.001, "d": -0.01}, "isotropic_a_MHz": {"HSE06": 11.5, "DD-PBE0": 9.63, "r²SCAN": 9.86, "PBEsol": 8.91}, "axial_b_MHz": {"HSE06": 0.41, "DD-PBE0": 0.37, "r²SCAN": 0.33, "PBEsol": 0.21}, "principal_values_in_HSE06_MHz": [12.4, 11.5, 10.8], "quadrupole_coupling_eQVzz/h_MHz": {"HSE06": -31.9, "DD-PBE0": -31.6, "r²SCAN": -30.8, "PBEsol": -29.5}, "η_in_HSE06": 0.41}, {"nucleus": "¹⁷O", "count": 1, "place_Å": "-0.29 -5.42 -0.50", "from_the_nearest_atom_with_the_most_spin_Å": 2.93, "neighbours": "3 Zr at 2.03 to 2.18 Å", "spin_on_each_atom": {"HSE06": 0.022, "DD-PBE0": 0.024, "r²SCAN": 0.029, "PBEsol": 0.039}, "spin_in_its_sphere_in_HSE06": {"s": 0.001, "p": 0.02}, "isotropic_a_MHz": {"HSE06": -3.61, "DD-PBE0": -3.39, "r²SCAN": -4.98, "PBEsol": -2.33}, "core's_part_of_a_in_HSE06_MHz": 3.3, "axial_b_MHz": {"HSE06": -4.05, "DD-PBE0": -4.35, "r²SCAN": -5.17, "PBEsol": -6.27}, "principal_values_in_HSE06_MHz": [-11.7, 0.61, 0.28], "axis_of_b_in_HSE06": "0.46 0.89 0.02", "quadrupole_coupling_eQVzz/h_MHz": {"HSE06": -0.89, "DD-PBE0": -0.89, "r²SCAN": -0.92, "PBEsol": -0.89}, "η_in_HSE06": 0.53}], "agreement_between_methods": {"about": "Each is against HSE06. The overlap is 1 − Σ|s − s′|/Σ(|s| + |s′|) over all atoms, and is 1 where their spins are the same. The counts and the mean are over the shells above that have a principal value of 5 MHz or more in HSE06, and the mean is of the changes' sizes, in the principal value whose axis lies nearest to that of HSE06's largest. DD-PBE0 has nearly HSE06's share of exact exchange in this host, so their agreement is little test.", "DD-PBE0": {"overlap_of_the_atoms'_spins": 0.98, "shells_with_the_same_sign_of_a": "6 of 6", "same_strongest_shell": true, "mean_change_in_the_largest_principal_value_percent": 7}, "r²SCAN": {"overlap_of_the_atoms'_spins": 0.92, "shells_with_the_same_sign_of_a": "6 of 6", "same_strongest_shell": true, "mean_change_in_the_largest_principal_value_percent": 24}, "PBEsol": {"overlap_of_the_atoms'_spins": 0.76, "shells_with_the_same_sign_of_a": "6 of 6", "same_strongest_shell": true, "mean_change_in_the_largest_principal_value_percent": 33}}, "host_crystal": {"space_group": "P2_1/c", "primitive_cell_Å": ["5.1534 0.0000 -0.0098", "0.0000 5.2249 0.0000", "-0.8617 0.0000 5.2606"], "supercell_matrix": [[-1, -2, -1], [1, -2, 1], [-2, 1, 1]], "nearest_image_Å": 12.5}, "run_times": ["a rough start in PBEsol or PBEsol+U, an HSE06 relaxation, and the couplings in HSE06 and then in the three other methods, in VASP (144 atoms): 8,164 s on 16 vCPUs (AMD EPYC)."]}